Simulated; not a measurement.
{"formula": "Ag7RhF12", "space_group": "R-3", "property": "orbital make-up of the electronic states", "method": {"name": "r²SCAN, with Löwdin's projections of the states", "program": "our DFT code", "known_error": "In our tests on 61 crystals, our DFT code and VASP agreed within 0.05 eV on a centre and 1 point on a share nine times in ten, but another choice of orbitals often changes a share by 10 to 60% of itself, and typically moves a centre by 0.1 eV, or by 0.3 for an early metal's d and 0.7 for a metal's p."}, "notes": ["Our DFT code projects the states on free atoms' orbitals, made orthogonal by Löwdin's method, and our own script averages over energy, so counts and shares are approximate.", "A shell's centre is the mean energy of the middle 80% of its filled states, over all its element's atoms, and its marks are the means around their 10% and 90% points. Its count includes its share of the bonds, so a formally empty shell has one too.", "What a shell has below the lowest energy that is counted, as in the 2s bands of N, O and F, is left out, so its count can be short.", "Energies are from the Fermi level, and states are counted down to −12 eV. A shell may have gaps between its marks, so its centre is a mean and needn't be a level. Weight in a distant band can pull a mark far out, and the centre too.", "Densities of states are of both spins, and are converged to about 5%, except beside narrow peaks and in dips. Those at the Fermi level are averaged over about 0.1 eV, so beside a steep edge they take in its tail.", "The rest of the states lies in shells that aren't named, such as most elements' outer s, or in no orbital, as between the atoms. Most metals' empty p shells aren't projected on, so their neighbours' counts and shares take in part of that weight.", "The remaining notes are on the crystal's structure and ground state.", "Without a U, r²SCAN can turn an insulating oxide or halide with moments into a metal.", "r²SCAN can give a metal moments that are too large, or that the real one lacks, and can choose the wrong order."], "caution": "The crystal's structure or ground state is in some doubt; see the notes after the results.", "structure": {"cell": {"a": 12.58, "c": 6.51}, "sites": [["Ag", "3a", 0, 0, 0], ["Ag", "18f", -0.0044, 0.4281, 0.1776], ["Rh", "3b", 0, 0, 0.5], ["F", "18f", 0.0116, 0.1293, 0.6831], ["F", "18f", 0.0477, 0.4284, 0.78]], "relaxed_in": "r²SCAN", "starting_structure": "a calculated one from the Alexandria database"}, "values": {"filled_shells": {"Ag 4d": {"electrons_per_atom": 9.8, "centre_eV": -1.88, "lower_mark_eV": -4.2, "upper_mark_eV": -0.8}, "Rh 4d": {"electrons_per_atom": 6.9, "centre_eV": -2.47, "lower_mark_eV": -6.4, "upper_mark_eV": -0.2}, "F 2p": {"electrons_per_atom": 5.6, "centre_eV": -4.14, "lower_mark_eV": -5.8, "upper_mark_eV": -1.4}}, "states_at_the_fermi_level_per_eV_per_atom": 0.41, "mean_states_per_eV_per_atom_in_ranges_from_the_fermi_level": {"−1.5 to 0 eV": 1.15, "−0.3 to 0 eV": 0.74, "0 to 0.3 eV": 0.32, "0 to 1.5 eV": 0.066}, "shares_at_the_fermi_level_percent": {"Ag 4d": 42, "F 2p": 31, "Rh 4d": 24, "the rest": 3}, "states_at_the_fermi_level_per_eV_per_atom_of_its_element": {"Ag 4d": 0.49, "Rh 4d": 1.91, "F 2p": 0.21}}, "ground_state": {"method": "r²SCAN", "program": "our DFT code", "energy_above_hull_meV_per_atom": 70, "magnetic_order": "ferromagnetic"}, "notes_on_the_results": {"notes": ["Within 1.5 eV of the Fermi level the density of states, per eV and atom and averaged over about 0.1 eV, is highest (2.35) at the lower end of that range. Unaveraged, it is under 0.002, as in a gap or a very light band, from about +0.37 to +1.57 eV.", "The remaining notes are on the crystal's structure and ground state.", "The Rh ions lie on a symmetry axis and, by a rough count from the net moment, may have their d level partly filled, and no run started from a Jahn–Teller distortion that alternates from ion to ion. So r²SCAN could have missed a gap that needs such a distortion, or an order of the orbitals or charges."]}, "run_times": {"this_property": ["Our DFT code, r²SCAN single point with density of states (20 atoms, 7×7×7 k-mesh, 12×12×12 k-mesh for the density of states, spin-polarised): 2.8 min on 16 vCPUs (AMD EPYC)."]}}